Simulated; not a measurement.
{"conductor": "NiSi2 (fluorite)", "space_group": "Fm-3m (225)", "shape": "a free-standing wire along [100]", "atoms_in_the_bare_cut's_repeat": "Ni30Si60", "nominal_diameter_nm_at_r²SCAN's_lattice": 1.66, "series": ["The wires of NiSi2 (fluorite) along [100]"], "about": "The ballistic conductance counts the channels that are open along the current, with the atoms at rest. It's the most that this perfect periodic structure could pass, with ideal contacts, and isn't a resistivity: a real line conducts far less once it's longer than a mean free path, and roughness can scatter its surface's states most.", "method": "Plane-wave PAW DFT in VASP, in r²SCAN, PBEsol and RPBE, at 450 eV, with the datasets Si and Ni, about 11 Å of vacuum and no dipole correction. The structure is r²SCAN's, and in PBEsol and RPBE it's scaled evenly to that method's own bulk volume, without being relaxed again. The self-consistent run, which gives the work function, has a Gaussian smearing of 0.06 eV, and k-points that span 60 Å or more. In its fixed potential we took the bands and their slopes at 36 k-points in r²SCAN, on a mesh that is 3 times as fine near the Fermi level. Our own script then continued each level linearly across its cell of that mesh, found the chemical potential at 300 K, and averaged the number of open channels over the electrons' energies. The bulk's values are calculated likewise, along the same direction. The nominal diameter and cross-section are those of a cylinder that holds the conductor's atoms at the bulk's mean volume for an atom. The excess energy is at 0 K, over as much of the bulk crystal as its atoms make. 1 fΩ m² is 10⁻¹⁵ Ω m², and one quantum is 77.5 µS.", "structure_found_by": "Of the round cuts of about this diameter through the crystal, we took the one that breaks the fewest bonds for its girth and keeps near the formula, by a count of bonds and not by DFT. It keeps r²SCAN's bulk lattice along its axis, in the shortest repeat. PBEsol relaxed all its atoms, both as cut and from a shaken start with no symmetry. The shaken one ended no lower, to within 21 meV, so r²SCAN then relaxed the other. Longer repeats and other packings weren't searched, so it needn't be the lowest form, and a real wire might reconstruct or break up. r²SCAN's relaxation has 0.1 eV of smearing, and k-points that span 40 Å or more. With those it also tried a start with parallel moments and one with mixed signs. No moment of 0.1 μB stayed that lowers the cell by 3 meV, so the final runs start with no spin.", "tests": "Our sums gave free electrons' exact conductance within 1% in one, two and three dimensions, but they can miscount at a node or a small gap, usually upwards, unless the mesh there is very fine. Several metals' bulk conductances are within about 1% of those that a second code, our DFT code, gave by another method, and CoSi's and CuAl2's within 3%. A finer mesh moved most tested bulks' by at most about 1%. In six wires, of Cu, Ru, Mo, NiAl, CoSi and NbAs, a cutoff of 600 eV, 5 Å more vacuum or denser k-points in the self-consistent run moved r²SCAN's conductance by at most 1.3%, its excess energy by 0.2% and its work function by 0.09 eV (2%). Two other settings matter more. ", "lab_check": "The conductance hasn't been checked against measurements. The work functions missed our check, on 24 clean faces of ten elements, in films of 1.5 nm or more, against Derry, Kern and Worth's recommended values (as arXiv:1902.07811 quotes them). On average r²SCAN's were 0.28 eV (5.9%) off, PBEsol's 0.20 eV (4.2%) and RPBE's 0.41 eV (8.7%), mostly too low, where our mark was 5%. Their changes between faces were 38 to 43% off, against a mark of 35%, though about 89% had the right sign.", "results": {"r²SCAN": {"ballistic_conductance_along": {"[100]": {"in_quanta_of_2e2_over_h": 9.19, "per_area_of_the_cross_section_per_fOhm_m2": 0.328, "the_bulk's_per_fOhm_m2": 0.522, "over_the_bulk's": 0.627, "quanta_with_the_chemical_potential_shifted_by_eV": {"-0.2": 8.64, "-0.1": 10.3, "+0.1": 10.8, "+0.2": 9.64}, "conductivity_over_the_bulk's_if_all_states_had_one_lifetime": 0.283}}, "density_of_states_at_the_chemical_potential_per_eV_and_atom_of_the_conductor": 0.301, "the_bulk's_density_of_states": 0.272, "work_function_eV": 4.74, "excess_energy_eV_per_atom": 0.28, "excess_energy_per_nominal_surface_J_m2": 1.43}, "PBEsol": {"lengths_scaled_by": 1.0016, "ballistic_conductance_along": {"[100]": {"in_quanta_of_2e2_over_h": 10.4, "per_area_of_the_cross_section_per_fOhm_m2": 0.368, "the_bulk's_per_fOhm_m2": 0.552, "over_the_bulk's": 0.666, "quanta_with_the_chemical_potential_shifted_by_eV": {"-0.2": 10.2, "-0.1": 11.0, "+0.1": 11.0, "+0.2": 10.8}, "conductivity_over_the_bulk's_if_all_states_had_one_lifetime": 0.295}}, "density_of_states_at_the_chemical_potential_per_eV_and_atom_of_the_conductor": 0.37, "the_bulk's_density_of_states": 0.29, "work_function_eV": 4.73, "excess_energy_eV_per_atom": 0.301, "excess_energy_per_nominal_surface_J_m2": 1.54}, "RPBE": {"lengths_scaled_by": 1.0172, "ballistic_conductance_along": {"[100]": {"in_quanta_of_2e2_over_h": 10.2, "per_area_of_the_cross_section_per_fOhm_m2": 0.352, "the_bulk's_per_fOhm_m2": 0.569, "over_the_bulk's": 0.618, "quanta_with_the_chemical_potential_shifted_by_eV": {"-0.2": 10.9, "-0.1": 10.6, "+0.1": 10.4, "+0.2": 9.89}, "conductivity_over_the_bulk's_if_all_states_had_one_lifetime": 0.266}}, "density_of_states_at_the_chemical_potential_per_eV_and_atom_of_the_conductor": 0.409, "the_bulk's_density_of_states": 0.3, "work_function_eV": 4.57, "excess_energy_eV_per_atom": 0.222, "excess_energy_per_nominal_surface_J_m2": 1.1}}, "agreement_on_the_conductance_per_area": {"[100]": {"range_across_methods_as_percent_of_their_mean": 12, "it_is": "below the bulk's in every method"}}, "inside_the_wire": {"about": "In r²SCAN. The shares of the conductance along [100] weigh each state by its projections on the atoms' spheres, which favour d orbitals.", "a_bond_joins_atoms_of_the_ideal_cut_within_A": 2.8, "percent_of_the_bulk's_bonds_lost": 14, "mean_change_in_a_bond's_length_percent": -0.7, "widest_distance_across_between_nuclei_A": 16.0, "percent_of_atoms_that_lost_a_bond": 44, "percent_of_the_conductance_on_those": 59}, "structure_in_r²SCAN": {"repeat_A": [[5.3831, 0.0, 0.0]], "currents'_directions": {"[100]": [1.0, 0.0, 0.0]}, "atoms_A": [["Ni", 0.0, 5.97, 10.985], ["Si", 1.346, 5.878, 12.836], ["Si", 4.037, 5.878, 12.836], ["Si", 1.345, 7.822, 10.893], ["Si", 4.038, 7.822, 10.893], ["Ni", 2.692, 7.73, 12.744], ["Si", 4.051, 4.066, 10.928], ["Si", 1.332, 4.066, 10.928], ["Si", 1.333, 5.913, 9.081], ["Si", 4.05, 5.913, 9.081], ["Ni", 2.692, 7.755, 9.013], ["Ni", 2.692, 3.997, 12.769], ["Ni", 0.0, 5.945, 14.717], ["Ni", 0.0, 9.703, 10.96], ["Si", 4.024, 7.787, 14.648], ["Si", 1.359, 7.787, 14.648], ["Si", 4.024, 9.634, 12.801], ["Si", 1.359, 9.634, 12.801], ["Ni", 2.692, 4.05, 9.065], ["Si", 1.345, 4.049, 14.665], ["Si", 4.038, 4.049, 14.665], ["Si", 4.037, 9.651, 9.064], ["Si", 1.346, 9.651, 9.064], ["Ni", 0.0, 9.65, 14.664], ["Ni", 0.0, 2.244, 10.981], ["Ni", 0.0, 5.966, 7.259], ["Si", 1.368, 2.072, 12.807], ["Si", 4.015, 2.072, 12.807], ["Si", 1.367, 7.792, 7.088], ["Si", 4.016, 7.792, 7.088], ["Si", 4.058, 5.908, 16.641], ["Si", 1.325, 5.908, 16.641], ["Si", 1.324, 11.628, 10.922], ["Si", 4.06, 11.628, 10.922], ["Ni", 2.692, 7.734, 16.47], ["Ni", 2.692, 11.456, 12.748], ["Si", 1.384, 2.116, 9.134], ["Si", 4.0, 2.116, 9.134], ["Si", 4.0, 4.119, 7.133], ["Si", 1.383, 4.119, 7.133], ["Ni", 0.0, 9.628, 7.277], ["Ni", 0.0, 2.26, 14.641], ["Ni", 2.692, 4.072, 16.452], ["Ni", 2.692, 11.44, 9.088], ["Si", 4.074, 9.581, 16.596], ["Si", 1.309, 9.581, 16.596], ["Si", 1.308, 11.584, 14.595], ["Si", 4.075, 11.584, 14.595], ["Ni", 0.0, 2.413, 7.429], ["Si", 4.15, 0.211, 10.872], ["Si", 1.233, 0.211, 10.872], ["Si", 1.233, 5.856, 5.227], ["Si", 4.15, 5.856, 5.227], ["Ni", 2.692, 7.707, 5.258], ["Ni", 2.692, 0.239, 12.723], ["Si", 4.038, 2.1, 16.615], ["Si", 1.345, 2.1, 16.615], ["Si", 1.346, 11.6, 7.114], ["Si", 4.037, 11.6, 7.114], ["Ni", 0.0, 5.993, 18.471], ["Ni", 0.0, 13.461, 11.006], ["Si", 1.459, 7.844, 18.503], ["Si", 3.924, 7.844, 18.503], ["Si", 3.924, 13.489, 12.857], ["Si", 1.459, 13.489, 12.857], ["Ni", 2.692, 11.287, 16.301], ["Ni", 2.692, 3.937, 5.295], ["Ni", 2.692, 0.277, 8.952], ["Si", 1.214, 0.229, 14.609], ["Si", 4.169, 0.229, 14.609], ["Si", 4.17, 9.592, 5.244], ["Si", 1.213, 9.592, 5.244], ["Si", 1.479, 4.108, 18.485], ["Si", 3.904, 4.108, 18.485], ["Si", 3.905, 13.471, 9.12], ["Si", 1.478, 13.471, 9.121], ["Ni", 0.0, 9.763, 18.434], ["Ni", 0.0, 13.423, 14.777], ["Si", 1.218, 0.4, 7.12], ["Si", 4.165, 0.4, 7.12], ["Si", 4.165, 2.106, 5.415], ["Si", 1.218, 2.106, 5.415], ["Ni", 2.692, 11.261, 5.373], ["Ni", 2.692, 0.36, 16.28], ["Ni", 0.0, 13.34, 7.449], ["Ni", 0.0, 2.439, 18.356], ["Si", 1.474, 11.594, 18.314], ["Si", 3.909, 11.594, 18.314], ["Si", 3.91, 13.3, 16.609], ["Si", 1.474, 13.3, 16.609]]}, "run_times": ["r²SCAN relaxation of a bulk crystal, in VASP, 2 runs (3 atoms): 15 to 37 s each on 16 vCPUs (Intel Xeon).", "r²SCAN bands of a bulk crystal, in VASP (3 atoms): 272 s on 32 vCPUs (AMD EPYC).", "PBEsol relaxation of a bulk crystal, in VASP, 2 runs (3 atoms): 10 to 131 s each on 16 vCPUs (AMD EPYC, Intel Xeon).", "PBEsol bands of a bulk crystal, in VASP (3 atoms): 109 s on 32 vCPUs (AMD EPYC).", "RPBE relaxation of a bulk crystal, in VASP, 2 runs (3 atoms): 12 to 18 s each on 16 vCPUs (AMD EPYC).", "RPBE bands of a bulk crystal, in VASP (3 atoms): 127 s on 32 vCPUs (AMD EPYC).", "PBEsol relaxation of a wire, in VASP, 2 runs (90 atoms): 7,551 to 8,979 s each on 32 vCPUs (Intel Xeon).", "r²SCAN relaxation of a wire, in VASP (90 atoms): 3,367 s on 32 vCPUs (Intel Xeon).", "r²SCAN single point of a wire, in VASP, 2 runs (90 atoms): 2,989 to 5,257 s each on 32 vCPUs (AMD EPYC).", "r²SCAN bands of a wire, in VASP (90 atoms): 15,739 s on 32 vCPUs (AMD EPYC).", "r²SCAN single point of a bulk crystal, in VASP (3 atoms): 172 s on 16 vCPUs (Intel Xeon).", "PBEsol bands of a wire, in VASP (90 atoms): 11,038 s on 32 vCPUs (AMD EPYC).", "PBEsol single point of a bulk crystal, in VASP (3 atoms): 46 s on 16 vCPUs (AMD EPYC).", "RPBE bands of a wire, in VASP (90 atoms): 12,580 s on 32 vCPUs (Intel Xeon).", "RPBE single point of a bulk crystal, in VASP (3 atoms): 22 s on 16 vCPUs (Intel Xeon)."]}